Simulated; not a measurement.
{"formula": "SrCaTeSe", "space_group": "R3m", "property": "point defect", "of": {"defect": "Se vacancy"}, "method": {"name": "r²SCAN+rVV10 supercell at one k-point, searched from several starting structures in PBEsol, corrected for its size, and set against HSE06's band edges", "program": "VASP 6.6.1, with our DFT code for the band edges and the permittivity, and pydefect 0.10.1 for the correction", "known_error": "Seven anion vacancies' levels were 0.6 eV from measured ones on average; formation energies were 0.5 eV off for Schottky and Frenkel pairs, nearly all in halides, and a like calculation of neutral oxygen vacancies was 0.8 eV off."}, "notes": ["Charges from +2 to 0 were calculated, in a supercell of 48 atoms whose images lie 11.8 Å apart. There, at one mean-value k-point, away from Γ, VASP relaxed seven defect structures with PBEsol, and then, with r²SCAN+rVV10, the best at each charge that the defect held. A relaxation stops, often at its first step in the second functional, once it is predicted to gain under 4 meV more in the first or 8 meV in the second, and that gain is counted. One that runs out of steps may have up to 50 meV left. The size correction (after Kumagai and Oba) uses a static permittivity of 10.8 to 10.9 by axis.", "The remaining notes are on the crystal's structure and ground state.", "The gap in r²SCAN+rVV10 is typically 20 to 30% too narrow, by our tests.", "With spin–orbit coupling a gap in r²SCAN+rVV10 is usually too narrow, so it needn't be nearer the real one than the gap without."], "caution": "Some of these results are doubtful; see the notes after them.", "structure": {"cell": {"a": 4.442, "c": 21.86}, "sites": [["Sr", "3a", 0, 0, 0], ["Ca", "3a", 0, 0, 0.4895], ["Te", "3a", 0, 0, 0.2401], ["Se", "3a", 0, 0, 0.7486]], "relaxed_in": "r²SCAN+rVV10", "starting_structure": "a calculated one from the Alexandria database"}, "values": {"host_band_gap_eV": 2.41, "stable_charges": [2, 1, 0], "further_charges_may_be_stable": true, "transition_levels": [{"charges": "+2/+1", "above_valence_band_eV": 0.82, "below_conduction_band_eV": 1.59}, {"charges": "+1/0", "above_valence_band_eV": 1.86, "below_conduction_band_eV": 0.55}], "formation_energy_with_fermi_level_at_valence_band_top_eV": {"+2": -2.13, "+1": -1.3, "0": 0.56}, "formation_energy_with_fermi_level_in_mid_gap_eV": -0.09, "growth_for_these_energies": {"favours_the_defect": "most", "chemical_potentials_from_elements_at_0_K_eV": {"Se": -4.67}, "in_equilibrium_with": ["the phases into which the crystal would decompose, in its place", "elemental Ca", "solid CaSe from the Materials Project"]}, "opposite_growth": {"chemical_potentials_from_elements_at_0_K_eV": {"Se": -0.69}, "in_equilibrium_with": ["the phases into which the crystal would decompose, in its place", "elemental Te", "solid SrTe from the Materials Project", "solid SrSe from the Materials Project"], "adds_to_formation_energy_eV": 3.98}, "unpaired_electrons": {"+2": 0, "+1": 1, "0": 0}, "capture_of_a_carrier": {"charge_before": 2, "captures": "electron", "zero_phonon_line_eV": 1.59, "relaxation_energy_eV": 0.44, "mean_phonon_energy_meV": 18, "huang_rhys_factor": 24.8, "classical_barrier_to_nonradiative_capture_eV": 0.76, "emission_peak_if_radiative_eV": 1.15, "emission_width_at_300_K_eV": 0.36}}, "ground_state": {"method": "r²SCAN+rVV10", "program": "our DFT code", "energy_above_hull_meV_per_atom": 42, "magnetic_order": "none"}, "notes_on_the_results": {"notes": ["Aligned by the mean electrostatic potential, HSE06's valence-band top lies 0.25 eV below r²SCAN+rVV10's, and its conduction-band bottom 0.17 eV above r²SCAN+rVV10's, whose gap is 1.98 eV with the supercell's settings. These values leave out spin–orbit coupling, which narrows the ground state's gap by 0.24 eV. Unless it is said below, a deep level stays put while those edges move, so its depth changes by that edge's shift.", "At a charge of +2, its 3 nearest Ca (at first 3.04 Å away) move about 0.3 Å outwards, and its 3 nearest Sr (at first 3.13 Å away) move about 0.25 Å outwards. At a charge of +1, with one unpaired electron and 55% of the atoms' spin on three Sr and three Ca, its 3 nearest Ca (at first 3.04 Å away) move about 0.15 Å outwards, and its 3 nearest Sr (at first 3.13 Å away) move about 0.05 Å outwards. At a charge of 0, its 3 nearest Ca (at first 3.04 Å away) move by under 0.05 Å on average, and its 3 nearest Sr (at first 3.13 Å away) move about 0.05 Å inwards.", "These energies put the crystal 42 meV per atom above its competing phases of other formulas, so it is taken as level with them, which narrows the chemical potentials' range or fixes them.", "At a charge of +2 the defect can capture an electron from the conduction-band bottom, which frees 1.59 eV. The atoms then move, by 4.1 amu^½ Å in mass-weighted distance, and give 0.44 eV to phonons, so the emission peaks at 1.15 eV. Of that relaxation, 0.16 eV is the correction for the cell's size, mostly for the ions' polarisation beyond it. The motion and its forces are only those within the cell. By the forces that set off that motion, the phonons' mean energy is 18 meV, and so the Huang–Rhys factor is 25. That makes the band 0.21 eV wide at half its height in the cold, and 0.36 eV at 300 K. The two states' parabolas cross 0.76 eV up, which is the classical barrier to capture without light. Any error in HSE06's gap passes into these energies. Stiff modes rule the phonons' mean energy, so the Huang–Rhys factor is a lower bound. In our tests in GaN, this method's emission peaks were 0.15 to 0.9 eV too low.", "No run was made at a negative charge, since the search stops where PBEsol shows no level of the defect's own for more electrons, so such a state isn't ruled out.", "With the Fermi level less than 1.30 eV above the valence-band top its energy is below zero, so it would form until it had pushed the Fermi level back.", "HSE06 often makes so wide a gap too narrow, by a few tenths of an eV or, in the widest, by over 2 eV, so levels may lie further from one edge or both than is given, and one just inside the true gap may be missed. The edges' error also passes into the formation energies of charged states, and of those with a shallow or localised carrier."]}, "run_times": {"this_property": ["Our DFT code, r²SCAN single point, 2 runs (4 atoms): 6 s (108 k-points) and 10 s (338 k-points) on 4 vCPUs (AMD EPYC).", "Our DFT code, r²SCAN single point with band energies, 2 runs (4 atoms, 108 k-points): 8 s (bands at 8 k-points) and 13 s (bands at 69 k-points) on 4 vCPUs (AMD EPYC).", "Our DFT code, HSE06 single point (4 atoms, 108 k-points): 14 s on 16 vCPUs (AMD EPYC).", "Our DFT code, r²SCAN single point with band energies (4 atoms, 196 k-points, bands at 4 k-points): 7 s on 4 vCPUs (AMD EPYC).", "Our DFT code, r²SCAN DFPT Γ-point phonons, permittivity and Born charges with their ground state (4 atoms, 108 k-points, further k-points of its own for the field's response): 47 s on 4 vCPUs (AMD EPYC).", "pydefect, finite-size charge corrections, 8 runs: 2 to 3 s each on 4 vCPUs, summing to 18 s.", "Its runs, timed or not, include those on the perfect crystal, and any on an element, but not those behind its hull of competing phases."]}}